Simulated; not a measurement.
{"formula": "Ca3MnNb3N8", "space_group": "R-3m", "property": "Bader charges", "method": {"name": "r²SCAN, with Bader's analysis of the density", "program": "our DFT code", "known_error": "In our tests on over 100 crystals, our DFT code's and VASP's mean charges of an element differed by 0.01 e in the median, and by about 0.3 e at most, in perchlorates, where our DFT code's match a calculation with all the electrons."}, "notes": ["Sites are numbered by element in the order of the structure's list, and are given only where an element's atoms differ by 0.05 e or more.", "A Bader charge is not an oxidation state: in a salt it's usually smaller, and in an alloy it also counts how the atoms share the space.", "Our own script averages the atoms' charges, and gives any maximum of the density on a bond between two like atoms of a non-metal or metalloid to those atoms.", "Electrons between the atoms, as in an electride, count as an atom's unless the density has a maximum there.", "The remaining notes are on the crystal's structure and ground state.", "r²SCAN can give a metal moments that are too large, or that the real one lacks, and can choose the wrong order."], "caution": "The crystal's structure or ground state is in some doubt; see the notes after the results.", "structure": {"cell": {"a": 6.207, "c": 16.686}, "sites": [["Ca", "9d", 0.5, 0, 0.5], ["Mn", "3a", 0, 0, 0], ["Nb", "9e", 0.5, 0, 0], ["N", "6c", 0, 0, 0.2616], ["N", "18h", 0.1633, 0.8367, 0.0656]], "relaxed_in": "r²SCAN", "starting_structure": "a calculated one from the Alexandria database"}, "values": {"mean_charges_e": {"Ca": 1.44, "Mn": 1.6, "Nb": 2.36, "N": -1.62}, "charges_of_unlike_sites_e": {"N1": -1.74, "N2": -1.58}, "mean_basin_volumes_Å3": {"Ca": 11.5, "Mn": 7.8, "Nb": 10.1, "N": 14.1}}, "ground_state": {"method": "r²SCAN", "program": "our DFT code", "energy_above_hull_meV_per_atom": 62, "magnetic_order": "antiferromagnetic"}, "notes_on_the_results": {"notes": ["The remaining notes are on the crystal's structure and ground state.", "The ground state's Fermi level lies about 0.8 eV above a gap of about 0.3 eV, with 2 electrons between them for every 30 atoms.", "Without a U, r²SCAN may turn an insulating nitride with moments into a metal: in our tests HSE06 opened a gap of over 0.3 eV in 12 of 40 such metals."]}, "run_times": {"this_property": ["Our DFT code, r²SCAN single point with Bader charges (30 atoms, 256 k-points, spin-polarised): 60 s on 16 vCPUs (Intel Xeon)."]}}